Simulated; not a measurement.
{"subject": "Diffusion of one Cr adatom on bare monoclinic HfO₂(-111)", "series": ["Adatoms on bare monoclinic HfO₂(-111), in which the adatom changes", "Cr adatoms on bare faces of compounds and semiconductors, in which the substrate changes"], "substrate": "The cell has Hf₃₆O₇₂ and one adatom, in 11.87 × 12.09 Å at 114°, and is 24.3 Å high. The slab was cut from the bulk crystal, with 3 trilayers, of which the lowest is held. Its back is bare. Its lattice constants are r²SCAN+rVV10's. The clean slab was relaxed in each semilocal method, also from one random shake, which found nothing lower by over 0.02 eV.", "method": {"r²SCAN+rVV10": "Plane-wave PAW in the DFT code, with a cutoff of 570 eV (the middle of a smooth one), 2 × 2 k-points centred on Γ, Gaussian smearing of 0.01 eV extrapolated to zero, and a dipole correction. Spin is collinear, with a free moment. Each site and saddle is converged to 0.03 eV/Å on DFT's own forces, and each saddle's DFT curvature along its path is negative or nearly zero, unless a doubt says otherwise. Forces had an SCF tolerance of 1e-6 eV an atom, which is looser than the default. Each energy had the default, and the program's search for lower electronic states.", "rev-vdW-DF2": "Converged in the same way in the same cell, with a cutoff of 510 eV. r²SCAN+rVV10's points didn't give its barriers, so it had a search of its own, from those paths.", "PBEsol": "Converged in the same way in the same cell, with a cutoff of 510 eV. It had a search of its own, from r²SCAN+rVV10's paths. Its search took in a site that another search had found, and that proved lower in this method.", "HSE06+D3(BJ)": "Single points on r²SCAN+rVV10's structures, at 510 eV, with the search for lower electronic states. D3 has its published weights, under which its coefficients can jump along a path, so the barriers are HSE06's without it. Only each route's highest saddle was repeated.", "search": "The learned potential PET-OMat-S v1.0.0, corrected to this case's 147 r²SCAN+rVV10 points, proposed the structures. From 31 unlike places it found 5 sites and traced 8 paths between sites. Exchange with the surface's atoms isn't covered. Every energy here is DFT's, but which sites a saddle joins, and the stability of each point in other directions, rest on that corrected potential. One more round let routes stop at minima beneath the surface that lie above the lowest site, and gave no clearly lower route on the corrected potential.", "left_out": "The energies have no zero-point or thermal part, and no spin–orbit coupling. The cell is neutral, and the surface has no defects but those named."}, "known_errors": ["Against 87 measured barriers on flat faces, mostly of metals, r²SCAN+rVV10's median error is 26% (0.08 eV), more often too high than too low, which misses our mark of 20%. Between cases that share an adatom or a substrate and differ by over 0.1 eV, it has the right order in 169 of 186 pairs, with a mean error of 47% of the mean difference. The measurements have errors too, and those of different laboratories sometimes differ severalfold. Only 9 of them aren't on metals (Ge(001), Si(001), TiO2(110), graphene), and there the median error is 31% (0.09 eV), or 26% in PBEsol.", "Against 26 measured adsorption energies of metal atoms, nearly all on metals, r²SCAN+rVV10's median error is 26% (0.53 eV; always guessing the measured median gives 15%), and it binds too strongly in 21. That misses our mark of 10%.", "A harder search from other starts, begun on another potential, was made for 19 random cases of this sort (4 slower ones, on the less symmetric faces above all, had not ended, and may do worse). It changed 1 of 18 barriers by over 0.03 eV (+0.12 eV), and 3 more had a value in only one of the searches. Rearranged structures are only met by chance, and it met one over 0.1 eV below the usual search's lowest in 4 of those cases. In one its lowest site was 0.1 eV (3%) lower.", "Thicker or wider slabs of this sort weren't tried with an adatom."], "meanings": "An adsorption energy is from the clean slab and the free atom, and is negative where the atom binds. A barrier for hopping is the highest saddle on the lowest route that was found from the adatom's lowest site to a copy of it, less that site's energy. A structure counts as rearranged, and not as a site, if an atom of the slab has left its place, or if the adatom lies over 2 Å below where it would touch the slab from above (by covalent radii).", "doubts": ["Some of these results are doubtful; see the notes after them."], "energies_eV": {"barrier for hopping, in the easiest direction": {"r²SCAN+rVV10": 0.552, "rev-vdW-DF2": 0.683, "PBEsol": 1.001, "HSE06": 0.403}, "barrier for hopping, in any other direction": {"r²SCAN+rVV10": 0.604, "rev-vdW-DF2": 0.709, "PBEsol": 1.025, "HSE06": 0.44}, "adsorption energy": {"r²SCAN+rVV10": -1.265, "rev-vdW-DF2": -1.315, "PBEsol": -1.617, "HSE06+D3(BJ)": -1.131}}, "agreement_between_methods": ["The barrier for hopping spans 0.598 eV among these 4 methods, or 91% of their mean size.", "The adsorption energy spans 0.486 eV among these 4 methods, or 36% of their mean size.", "They agree on the sign of each energy that more than one of them gives."], "rates_per_second": {"about": "At 25, 100, 250 and 400 °C, for crossing one copy of that saddle from the site that its barrier counts from, by transition-state theory with no tunnelling or recrossing. Every method takes r²SCAN+rVV10's prefactors, which treat the adatom alone, on a held slab, as a quantum harmonic oscillator. The prefactors haven't been checked against measurements, and an error of 0.1 eV in a barrier changes a rate 49-fold at 25 °C and 5.6-fold at 400 °C.", "hopping, in the easiest direction": {"prefactor": "7.3e12, 7.2e12, 7.1e12, 7.1e12 (from vibrations of 1.5, 3.7 and 5.5 THz at the site, and 1.3 and 3.4 THz across the saddle)", "r²SCAN+rVV10": "3.4e3, 2.5e5, 3.4e7, 5.2e8", "rev-vdW-DF2": "2.1e1, 4.3e3, 1.9e6, 5.4e7", "PBEsol": "8.7e-5, 2.2e-1, 1.6e3, 2.3e5", "HSE06": "1.1e6, 2.6e7, 9.3e8, 6.8e9", "fastest_over_slowest": "1.3e10, 1.2e8, 5.8e5, 3.0e4"}, "hopping, in any other direction": {"prefactor": "8.1e12, 8.0e12, 7.9e12, 7.9e12 (from vibrations of 1.5, 3.7 and 5.5 THz at the site, and 1.5 and 2.7 THz across the saddle)", "r²SCAN+rVV10": "5.0e2, 5.6e4, 1.2e7, 2.4e8", "rev-vdW-DF2": "8.4e0, 2.1e3, 1.2e6, 3.9e7", "PBEsol": "3.8e-5, 1.1e-1, 1.1e3, 1.7e5", "HSE06": "3.0e5, 9.1e6, 4.6e8, 4.0e9", "fastest_over_slowest": "7.7e9, 8.0e7, 4.3e5, 2.4e4"}}, "routes_in_r²SCAN+rVV10": {"barrier for hopping, in the easiest direction": "On the corrected potential the route has 5 moves, of 2.9, 2.8, 3.4, 1.4 and 0.6 Å, and advances by (-6.3, -3.7) Å.", "barrier for hopping, in any other direction": "On the corrected potential the route has 4 moves, of 0.6, 1.4, 2.6 and 2.9 Å, and advances by (5.6, -3.7) Å."}, "sites_and_saddles_in_r²SCAN+rVV10": {"lowest site": {"nearest_neighbours_A": "1 O at 2.07, 1 O at 2.42, 1 O at 2.69, 1 Hf at 2.92, 1 Hf at 3.21, 1 Hf at 3.41", "height_over_the_clean_slab's_outermost_atom_A": 0.99, "most_displaced_atom_of_the_slab": "O, by 0.13 Å", "adatom's_Bader_charge_e": 0.31, "adatom's_Hirshfeld_moment_muB": 5.1, "cell's_moment_muB": 6.0, "highest_filled_and_lowest_empty_level_at_the_sampled_k_points_from_the_vacuum_eV": {"r²SCAN+rVV10": [-3.76, -2.71], "HSE06+D3(BJ)": [-3.99, -2.33]}, "atoms_around_the_adatom_A": "Cr 0.00 0.00 0.00; O 0.64 1.71 -0.98; O 0.51 -0.70 -2.26; O -2.07 0.81 -1.52; Hf -1.52 -1.35 -2.09; Hf 1.77 0.93 -2.50; Hf -0.89 2.66 -1.93; O -0.27 -3.08 -2.02; Hf 1.65 -2.52 -2.42; O 3.58 0.85 -1.46; O 0.09 1.93 -3.50"}, "saddle of the hop in the easiest direction": {"energy_over_the_lowest_site_eV": 0.552, "nearest_neighbours_A": "1 O at 2.38, 1 Hf at 3.05, 1 O at 3.32, 1 O at 3.46, 1 Hf at 3.47", "height_over_the_clean_slab's_outermost_atom_A": 1.38, "most_displaced_atom_of_the_slab": "O, by 0.10 Å", "adatom's_Bader_charge_e": 0.2, "adatom's_Hirshfeld_moment_muB": 5.38, "cell's_moment_muB": 6.0, "highest_filled_and_lowest_empty_level_at_the_sampled_k_points_from_the_vacuum_eV": {"r²SCAN+rVV10": [-4.05, -2.55], "HSE06+D3(BJ)": [-4.22, -2.32]}, "adatom's_rough_share_of_the_motion_along_the_path": 0.98, "atoms_around_the_adatom_A": "Cr 0.00 0.00 0.00; O 1.30 0.60 -1.91; Hf -0.62 1.04 -2.80; O -2.25 -2.01 -1.37; O -0.17 -0.97 -3.32; Hf 1.87 -1.45 -2.54; O 0.66 -2.97 -1.82; O -2.56 0.49 -2.42; O -1.74 2.82 -2.52; Hf -1.20 -2.86 -2.81"}, "saddle of the hop in another direction": {"energy_over_the_lowest_site_eV": 0.604, "nearest_neighbours_A": "1 O at 2.74, 1 O at 3.01, 1 Hf at 3.17, 1 Hf at 3.19, 1 O at 3.37, 1 O at 3.56, 1 Hf at 3.69", "height_over_the_clean_slab's_outermost_atom_A": 1.38, "most_displaced_atom_of_the_slab": "O, by 0.12 Å", "adatom's_Bader_charge_e": 0.2, "adatom's_Hirshfeld_moment_muB": 5.36, "cell's_moment_muB": 6.0, "highest_filled_and_lowest_empty_level_at_the_sampled_k_points_from_the_vacuum_eV": {"r²SCAN+rVV10": [-4.57, -2.51], "HSE06+D3(BJ)": [-4.7, -2.41]}, "adatom's_rough_share_of_the_motion_along_the_path": 0.98, "atoms_around_the_adatom_A": "Cr 0.00 0.00 0.00; O 1.04 -1.65 -1.93; O 1.06 2.17 -1.81; Hf -0.86 -1.21 -2.80; Hf 2.22 0.27 -2.28; O -2.02 0.59 -2.63; O 0.37 0.35 -3.52; Hf -0.79 2.24 -2.82; O -1.88 3.03 -1.38; O -2.78 -1.73 -2.31; O 3.74 -0.61 -1.38"}, "other site 1": {"energy_over_the_lowest_site_eV": 0.008, "nearest_neighbours_A": "1 O at 2.09, 1 O at 2.36, 1 Hf at 3.03, 1 Hf at 3.09, 1 O at 3.12, 1 Hf at 3.47", "height_over_the_clean_slab's_outermost_atom_A": 0.94, "most_displaced_atom_of_the_slab": "O, by 0.25 Å", "adatom's_Bader_charge_e": 0.3, "adatom's_Hirshfeld_moment_muB": 5.07, "cell's_moment_muB": 6.0, "highest_filled_and_lowest_empty_level_at_the_sampled_k_points_from_the_vacuum_eV": {"r²SCAN+rVV10": [-3.92, -2.76]}, "atoms_around_the_adatom_A": "Cr 0.00 0.00 0.00; O 0.15 1.87 -0.93; O 0.00 -0.46 -2.31; Hf 1.31 1.15 -2.48; Hf -2.00 -1.10 -2.08; O -2.56 1.00 -1.48; Hf 1.17 -2.29 -2.33; O -0.76 -2.84 -1.97; O 3.10 1.08 -1.41; Hf -1.36 2.85 -1.87; O 2.40 -0.72 -3.08; O -0.39 2.18 -3.45"}, "other site 2": {"energy_over_the_lowest_site_eV": 0.018, "nearest_neighbours_A": "1 O at 2.07, 1 O at 2.49, 1 Hf at 2.94, 1 Hf at 3.22", "height_over_the_clean_slab's_outermost_atom_A": 1.03, "most_displaced_atom_of_the_slab": "O, by 0.15 Å", "adatom's_Bader_charge_e": 0.3, "adatom's_Hirshfeld_moment_muB": 5.12, "cell's_moment_muB": 6.0, "highest_filled_and_lowest_empty_level_at_the_sampled_k_points_from_the_vacuum_eV": {"r²SCAN+rVV10": [-3.71, -2.59]}, "atoms_around_the_adatom_A": "Cr 0.00 0.00 0.00; O -0.82 -1.62 -0.99; O -1.11 0.86 -2.06; Hf 0.87 1.44 -2.41; Hf -2.42 -0.79 -1.97; O 1.26 -0.57 -2.96; O 2.82 1.00 -1.66; Hf 0.27 -2.49 -2.49; O 2.10 -2.57 -1.47; O -0.31 3.21 -2.22; O -3.50 1.09 -1.49; Hf 3.31 -1.03 -2.19; O -1.44 -1.60 -3.50; Hf -2.30 2.64 -2.20"}}, "in_the_other_searches": {"rev-vdW-DF2": {"lowest site": {"nearest_neighbours_A": "1 O at 1.91, 1 O at 1.98, 1 Hf at 2.62", "size_of_the_adatom's_moment_muB": 3.74}, "saddle of the easiest hop": {"nearest_neighbours_A": "1 O at 2.38, 1 Hf at 3.08, 1 O at 3.35, 1 Hf at 3.50", "size_of_the_adatom's_moment_muB": 5.36}}, "PBEsol": {"lowest site": {"nearest_neighbours_A": "1 O at 1.98, 1 O at 2.04, 1 O at 2.09, 1 Hf at 2.57, 1 Hf at 2.81", "size_of_the_adatom's_moment_muB": 3.55}, "saddle of the easiest hop": {"nearest_neighbours_A": "1 O at 2.29, 1 Hf at 3.06, 1 Hf at 3.31", "size_of_the_adatom's_moment_muB": 5.31}}}, "clean_surface": {"band_edges_on_a_Γ_centred_2x2_mesh_from_the_vacuum_eV": {"r²SCAN+rVV10": [-6.84, -2.36], "HSE06+D3(BJ)": [-7.53, -1.91]}, "the_same_at_the_k_points_of_the_adatom's_runs,_which_can_miss_the_edges": {"r²SCAN+rVV10": [-6.84, -2.36], "HSE06+D3(BJ)": [-7.53, -1.91]}}, "free_atom": {"moment_muB": {"r²SCAN+rVV10": 6.0, "rev-vdW-DF2": 6.0, "PBEsol": 6.0, "HSE06+D3(BJ)": 6.0}}, "notes_on_the_results": {"doubts": ["The search in rev-vdW-DF2 ended with a site or path that DFT hadn't converged and that might change a barrier.", "In rev-vdW-DF2 the routes are those of an earlier round of the search. The last round's corrected potential lost one of them, or put its site or top at a point that DFT hadn't converged, within 0.1 eV.", "PBEsol converged on a lower saddle than the one given, which the search's last paths don't include, so it may have missed a lower route.", "In rev-vdW-DF2 and PBEsol the spin differs between a site and its saddle. The barrier assumes that it changes freely, and a crossing of the two states elsewhere on the path could lie higher.", "The methods give the adatom unlike spins at its lowest site, with 5.1 μB in r²SCAN+rVV10, 3.7 μB in rev-vdW-DF2, 3.5 μB in PBEsol and 5.1 μB in HSE06+D3(BJ)."]}, "run_times": ["r²SCAN+rVV10 relaxation of a clean slab (108 atoms): 314 s on 16 vCPUs (AMD EPYC).", "search for sites and paths on the learned potential PET-OMat-S v1.0.0 (109 atoms): 669 s on 16 vCPUs (AMD EPYC).", "r²SCAN+rVV10 single points that steer the search in the DFT code, 31 runs (109 atoms): 234 to 2,087 s each on 16 vCPUs (AMD EPYC, AMD EPYC 9755, Intel Xeon, Intel Xeon 6975P-C).", "search for sites and paths on the learned potential PET-OMat-S v1.0.0, corrected to the DFT points so far, 26 runs (109 atoms): 1,030 to 21,098 s each on 16 vCPUs (AMD EPYC, Intel Xeon).", "r²SCAN+rVV10 points that settle a minimum, and its search for lower states, in the DFT code, 3 runs (109 atoms): 888 to 1,921 s each on 16 vCPUs (AMD EPYC).", "r²SCAN+rVV10 points that settle a saddle, and its search for lower states, in the DFT code, 10 runs (109 atoms): 1,238 to 4,021 s each on 16 vCPUs (AMD EPYC, Intel Xeon).", "r²SCAN+rVV10 points that settle a saddle, and its search for lower states, in the DFT code (109 atoms): 226 s on one H100.", "r²SCAN+rVV10 single point of a clean slab, with the search for lower states, in the DFT code (108 atoms): 227 s on 16 vCPUs (AMD EPYC).", "r²SCAN+rVV10 states of a free atom in the DFT code (1 atoms): 37 s on 8 vCPUs (AMD EPYC).", "r²SCAN+rVV10 single point of a clean slab, for its band edges, in the DFT code (108 atoms): 9 s on one H200.", "r²SCAN+rVV10 single points for the adatom's vibrations in the DFT code, 3 runs (109 atoms): 41 to 46 s each on one H100.", "rev-vdW-DF2 relaxation of a clean slab, 2 runs (108 atoms): 100 to 185 s each on 16 vCPUs (AMD EPYC, Intel Xeon 6975P-C).", "rev-vdW-DF2 single point of a clean slab, with the search for lower states, in the DFT code (108 atoms): 292 s on 16 vCPUs (Intel Xeon).", "rev-vdW-DF2 states of a free atom in the DFT code (1 atoms): 26 s on 8 vCPUs (AMD EPYC).", "rev-vdW-DF2 points that settle a minimum, and its search for lower states, in the DFT code, 8 runs (109 atoms): 45 to 103 s each on one H100.", "rev-vdW-DF2 points that settle a saddle, and its search for lower states, in the DFT code, 21 runs (109 atoms): 40 to 265 s each on one H100.", "rev-vdW-DF2 single points that steer the search in the DFT code, 33 runs (109 atoms): 16 to 38 s each on one H100.", "PBEsol relaxation of a clean slab, 2 runs (108 atoms): 100 to 491 s each on 16 vCPUs (Intel Xeon, Intel Xeon 6975P-C).", "PBEsol single point of a clean slab, with the search for lower states, in the DFT code (108 atoms): 836 s on 16 vCPUs (Intel Xeon).", "PBEsol states of a free atom in the DFT code (1 atoms): 13 s on 8 vCPUs (AMD EPYC).", "PBEsol points that settle a minimum, and its search for lower states, in the DFT code, 5 runs (109 atoms): 42 to 81 s each on one H100.", "PBEsol points that settle a saddle, and its search for lower states, in the DFT code, 7 runs (109 atoms): 47 to 161 s each on one H100.", "HSE06+D3(BJ) single point of a clean slab, with the search for lower states, in the DFT code (108 atoms): 1,748 s on 32 vCPUs (AMD EPYC).", "HSE06+D3(BJ) states of a free atom in the DFT code (1 atoms): 27 s on 8 vCPUs (AMD EPYC).", "HSE06+D3(BJ) single point of a clean slab, for its band edges, in the DFT code (108 atoms): 179 s on 32 vCPUs (AMD EPYC).", "HSE06+D3(BJ) single points, with the search for lower states, in the DFT code (109 atoms): 255 s on one H100.", "r²SCAN+rVV10 points that settle a minimum, and its search for lower states, in the DFT code (109 atoms): 59 s on one H100.", "PBEsol single points that steer the search in the DFT code, 21 runs (109 atoms): 20 to 57 s each on one H100."]}